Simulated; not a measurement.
{"what": "Modifying a surface, as before an etch: added N, on bare Cu(100)", "coverage": "4 N atoms in the cell, which is 3.9 per nm², or 1/4 for each (1×1) cell of the unreconstructed face", "series": "The coverage changes, through 1, 4, 8, 12 and 16 in the cell.", "method": "Plane-wave PAW DFT in our DFT code, with a smooth cutoff centred on 570 eV, a Γ-centred 3×3 mesh, a dipole correction, and Gaussian smearing of 0.2 eV, extrapolated to zero. Slabs and gases were relaxed in r²SCAN+rVV10. RPBE and rev-vdW-DF2 are single points on the r²SCAN+rVV10 structures and lattice, and of those only rev-vdW-DF2 has dispersion. The cell keeps the untreated lattice, so a modified layer can be strained. Energies have no zero-point, thermal or spin–orbit terms, and none is a barrier. Each slab's energy had a search for lower electronic states, spin-polarised ones included. Each gas is the lowest of a few shapes, in each functional's own lowest spin, which needn't be the measured ground state.", "starting_surface": "Cu₈₀, over 101.4 Å². The slab was cut from the bulk crystal, with 5 atomic layers. The lowest 2 are held at the bulk's places.", "search": "Basin hopping with short anneals, on the learned potentials PET-MAD-XS and PET-MAD-S (1.6), which have no spin, tried 7,357 structures, with the added atoms on the surface, in its bonds and beneath it. From the lowest, 200 more were tried on another learned potential. In at least one round the lowest there didn't count, as part of its layer had come off or stood too high. The lowest structures on like materials and with other added elements were also tried here, first on a learned potential. The surface's own atoms could move, but none was added or lost. A structure didn't count if a molecule had come off, if two like added atoms had bonded, if one lay among the held atoms, or if it stood over 6 Å above the starting top. DFT calculated 15 of them and relaxed 5, with PET-MAD-S choosing the optimiser's steps. DFT ranked them without spin, apart from the few that had a search for lower states, and then tried 1 of the others again with spin. The lowest in this cell needn't be the real surface's form, nor one that it can reach.", "known_errors": "This kind's check against measurements passed for structures, and missed for energies and levels. In r²SCAN+rVV10, 25 bond lengths of adatoms on metals, Si and Ge were off by a mean 1.3% (0.03 Å), and the commonest site was right in all 30 layers, though for I on Ni(100) the lowest structure was a rebuilt one, and not the measured overlayer. It overbound H, O, Cl and I on metals by a mean 12% of the bond to the free atom (0.41 eV in 14 cases, against a mark of 8%), and by 28% in the four with a halogen. On those 14, rev-vdW-DF2 erred by 12% and RPBE by 5%. They take the lowest calculated coverage, which can be below the measured one. In r²SCAN+rVV10, eight changes of a work function, ionisation energy or electron affinity were off by a mean 38% (0.51 eV, against a mark of 25%), and 11 of 12 measured signs were right. The largest error was 87% (2.6 eV), for O on diamond, where the search found a rebuilt layer that the real surface needn't have. Against nine measured enthalpies of reactions among main-group gases, the bare electronic energies were off by a mean 2% (0.16 eV) in r²SCAN+rVV10, 8% in RPBE, 5% in rev-vdW-DF2 and 2% in HSE06. Against four of tungsten's fluorides, which also lack spin–orbit coupling, r²SCAN+rVV10 overbound by a mean 7% (0.9 eV). Removal energies haven't been checked against measurements, and aren't etch rates. They can jump by several eV between coverages, with how well the hole heals. Of about 1,600 whose remaining atoms another calculation also reached, a fifth were over 10% lower with the rest in its lowest known form. RPBE's removal energies can be far below the others'. In one test each on Si, TiN and HfO₂, relaxing the slabs in RPBE at its own volume raised them by 1, 5 and 19% (up to 0.65 eV), which closed under a fifth of that difference. A second search, twice as hard and from another seed, ended over 0.05 eV a cell above or below the first in 3 of 78 plain overlayers, and in 33 of 76 rebuilt layers. Those 33 differed by a median 3% of the mean reaction energy (0.04 eV), and four by over 10%. On the same structures and one k-point, VASP differed from our DFT code by a mean 0.7% in both 173 reaction energies (0.01 eV) and 100 removal energies (0.03 eV).", "lowest_structure_in_r²SCAN+rVV10": "The added atoms lie on the surface, and break none of its back bonds.", "reaction_energies_eV (negative is downhill)": [{"reaction": "1/2 N₂(g) → N(surface)", "mean_from_the_starting_surface": {"r²SCAN+rVV10": 0.06, "RPBE": 0.85, "rev-vdW-DF2": 0.34}, "methods_on_its_sign": "they agree", "mean_from_1_to_4_in_the_cell": {"r²SCAN+rVV10": 0.02, "RPBE": 0.8, "rev-vdW-DF2": 0.29}}, {"reaction": "N(g) → N(surface)", "mean_from_the_starting_surface": {"r²SCAN+rVV10": -4.74, "RPBE": -4.21, "rev-vdW-DF2": -4.82}, "methods_on_its_sign": "they agree"}, {"reaction": "NH₃(g) → N(surface) + 3/2 H₂(g)", "mean_from_the_starting_surface": {"r²SCAN+rVV10": 1.05, "RPBE": 1.65, "rev-vdW-DF2": 1.18}, "methods_on_its_sign": "they agree"}], "taking_off_an_atom": {"about": "The energy to take one atom of the surface into the gas, alone or with ligands from within 5 Å. PET-MAD-S ranked up to 12 unlike atoms that have enough within that reach, mostly with only their own and the nearest others, and DFT relaxed what the easiest of those left behind. That had no further search, so each value is an upper bound on its reaction's energy in this cell. A lone atom was taken from a modified site. Bonds and moves are net changes, since a like atom can drop into the hole. Only these products were tried.", "from_this_surface": [{"leaves_as": "Cu(g)", "its_unpaired_electrons_in_r²SCAN+rVV10": 1, "energy_eV": {"r²SCAN+rVV10": 4.91, "RPBE": 3.44, "rev-vdW-DF2": 4.19}, "methods_on_the_sign": "they agree", "bonds_cut": {"Cu–Cu": 8, "Cu–N": 1}, "atoms_tried": 3, "largest_move_of_the_rest_Å": 0.14}], "from_the_starting_surface": [{"leaves_as": "Cu(g)", "its_unpaired_electrons_in_r²SCAN+rVV10": 1, "energy_eV": {"r²SCAN+rVV10": 4.73, "RPBE": 3.5, "rev-vdW-DF2": 4.13}, "methods_on_the_sign": "they agree", "bonds_cut": {"Cu–Cu": 8}, "atoms_tried": 1, "largest_move_of_the_rest_Å": 0.03}]}, "the_modified_layer": {"about": "All in r²SCAN+rVV10, as means over each group. For the surface's own atoms, two numbers are the values before and after the modification. Bonds are judged by distance. A back bond joins two of the starting surface's atoms, other than H and terminal groups, and counts as broken once it's 25% longer or another atom has gone into it. ICOHP (more negative for a stronger covalent bond, and not a bond energy) and the bond order ICOBI come from our DFT code's own, still provisional projection, and compare only between bonds of the same elements. Bader's charges are left out where their basins are in doubt. Löwdin's depend on the projection, and show only trends.", "added_atoms": [{"atoms": "4 N, bonded to 5 Cu", "height_over_those_Å": 0.61, "Bader_charge_e": -1.23, "Löwdin_charge_e": -1.28, "N–Cu": {"length_Å": 1.913, "range_Å": [1.84, 2.12], "ICOHP_eV": -2.7, "ICOBI": 0.34}}], "lowest_and_highest_added_atom_over_the_starting_top_Å": [0.41, 0.41], "mean_distance_to_the_nearest_like_added_atom_Å": {"N": 3.68}, "the_surface's_atoms": [{"atoms": "12 Cu, bonded to 1 N of the added atoms", "rise_Å": 0.06, "Bader_charge_e": [-0.01, 0.22], "change_of_Löwdin_charge_e": 0.23, "back_bonds_an_atom": {"before": 9.3, "kept": 9.3}, "kept_back_bonds": {"to": "Cu", "length_Å": [2.503, 2.548], "ICOHP_eV": [-0.86, -0.73], "ICOBI": [0.118, 0.1]}}, {"atoms": "4 Cu, bonded to 2 N of the added atoms", "rise_Å": 0.28, "Bader_charge_e": [-0.02, 0.55], "change_of_Löwdin_charge_e": 0.54, "back_bonds_an_atom": {"before": 8.0, "kept": 8.0}, "kept_back_bonds": {"to": "Cu", "length_Å": [2.499, 2.634], "ICOHP_eV": [-0.91, -0.46], "ICOBI": [0.129, 0.062]}}], "broken_back_bonds_in_the_cell": 0}, "levels_eV": {"work_function_before_and_after": {"r²SCAN+rVV10": [4.59, 4.78], "RPBE": [4.34, 4.49], "rev-vdW-DF2": [4.76, 4.93]}, "its_change": {"r²SCAN+rVV10": 0.18, "RPBE": 0.15, "rev-vdW-DF2": 0.17}}, "other_structures": {"others_that_r²SCAN+rVV10_relaxed_to_within_0.01_to_0.2_eV_a_cell": 3, "some_with_other_sites_or_bonds (which needn't be the next lowest)": [{"r²SCAN+rVV10_energy_above_this_one_eV_a_cell": 0.16, "added_atoms": "4 N bonded to 5 Cu. Broken bonds of the surface's own: 8. New ones: 8."}]}, "structure": {"about": "Relaxed in r²SCAN+rVV10, in Cartesian Å, and without its 32 deepest atoms.", "cell": [[10.07, 0.0, 0.0], [0.0, 10.07, 0.0], [0.0, 0.0, 27.0]], "added": ["N 5.04 4.86 9.50", "N 10.07 0.17 9.50", "N 2.52 7.55 9.50", "N 7.55 7.55 9.49"], "others": ["Cu 6.32 6.20 9.36", "Cu 8.79 8.91 9.36", "Cu 1.28 8.91 9.36", "Cu 3.76 6.20 9.36", "Cu 1.35 1.44 9.19", "Cu 3.68 3.59 9.18", "Cu 8.72 1.44 9.18", "Cu 6.39 3.59 9.18", "Cu 3.84 8.84 9.15", "Cu 1.19 6.26 9.15", "Cu 6.23 8.84 9.15", "Cu 8.88 6.26 9.15", "Cu 1.22 3.84 9.07", "Cu 3.81 1.19 9.07", "Cu 6.26 1.19 9.07", "Cu 8.85 3.84 9.07", "Cu 0.00 0.03 7.40", "Cu 5.03 5.00 7.40", "Cu 5.04 7.51 7.38", "Cu 7.55 7.55 7.38", "Cu 0.00 7.59 7.38", "Cu 2.52 7.55 7.38", "Cu 2.51 0.00 7.35", "Cu 7.54 5.03 7.35", "Cu 7.56 0.00 7.35", "Cu 2.53 5.03 7.35", "Cu 2.52 2.52 7.34", "Cu 7.55 2.52 7.34", "Cu 5.03 10.03 7.34", "Cu 0.00 5.07 7.34", "Cu 0.00 2.55 7.32", "Cu 5.04 2.49 7.32", "Cu 6.28 6.28 5.58", "Cu 8.82 8.82 5.58", "Cu 3.79 6.28 5.58", "Cu 1.25 8.82 5.58", "Cu 3.77 8.79 5.57", "Cu 1.27 6.31 5.57", "Cu 6.30 8.79 5.57", "Cu 8.80 6.31 5.57", "Cu 3.78 3.78 5.56", "Cu 6.29 3.78 5.56", "Cu 1.25 1.25 5.56", "Cu 8.82 1.25 5.56", "Cu 3.77 1.25 5.56", "Cu 8.80 3.79 5.56", "Cu 1.27 3.79 5.56", "Cu 6.30 1.25 5.56"]}, "run_times": ["r²SCAN+rVV10 relaxation of the starting surface in our DFT code, with other functionals' single points (80 atoms): 1,246 s on 16 vCPUs (AMD EPYC).", "r²SCAN+rVV10 relaxations of a gas in our DFT code, with other functionals' single points, 5 runs (1 to 4 atoms): 29 to 352 s each on 8 vCPUs (AMD EPYC, Intel Xeon).", "relaxations with the treatment undone, on the learned potential PET-MAD-S (1.6): 19 s on 32 vCPUs (AMD EPYC 9755).", "r²SCAN+rVV10 relaxations of the surfaces that products leave behind, in our DFT code, with other functionals' single points, 2 runs (79 to 83 atoms): 640 to 1,388 s each on 32 vCPUs (AMD EPYC, Intel Xeon).", "basin hopping on the learned potentials PET-MAD-XS and PET-MAD-S (1.6), 2 runs (84 atoms): 668 to 697 s each on 16 vCPUs (AMD EPYC).", "random changes to structures, with no calculation: 7 s on 4 vCPUs (Intel Xeon).", "relaxations with a learned potential, and not DFT, 3 runs (84 atoms): 1 to 9 s each on one shared H100.", "r²SCAN+rVV10 relaxations of a coverage's candidates in our DFT code, with other functionals' single points, 2 runs (84 atoms): 2,816 to 5,628 s each on 32 vCPUs (Intel Xeon)."]}